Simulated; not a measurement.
{"formula": "Zr2AuGa", "space_group": "P4/mmm", "property": "orbital make-up of the electronic states", "method": {"name": "r²SCAN, with Löwdin's projections of the states", "program": "our DFT code", "known_error": "In our tests on 61 crystals, our DFT code and VASP agreed within 0.05 eV on a centre and 1 point on a share nine times in ten, but another choice of orbitals often changes a share by 10 to 60% of itself, and typically moves a centre by 0.1 eV, or by 0.3 for an early metal's d and 0.7 for a metal's p."}, "notes": ["Our DFT code projects the states on free atoms' orbitals, made orthogonal by Löwdin's method, and our own script averages over energy, so counts and shares are approximate.", "A shell's centre is the mean energy of the middle 80% of its filled states, over all its element's atoms, and its marks are the means around their 10% and 90% points. Its count includes its share of the bonds, so a formally empty shell has one too.", "Energies are from the Fermi level, and states are counted down to −12 eV, or −17 for Zr 4d, Ga 4s and Ga 4p. A shell may have gaps between its marks, so its centre is a mean and needn't be a level. Weight in a distant band can pull a mark far out, and the centre too.", "Densities of states are of both spins, and are converged to about 5%, except beside narrow peaks and in dips. Those at the Fermi level are averaged over about 0.1 eV, so beside a steep edge they take in its tail.", "The rest of the states lies in shells that aren't named, such as most elements' outer s, or in no orbital, as between the atoms. Most metals' empty p shells aren't projected on, so their neighbours' counts and shares take in part of that weight.", "These states are calculated without spin–orbit coupling, which would split Au 5d."], "caution": "The crystal's structure or ground state is in some doubt; see the notes after the results.", "values": {"filled_shells": {"Zr 4d": {"electrons_per_atom": 3.1, "centre_eV": -1.92, "lower_mark_eV": -5.7, "upper_mark_eV": -0.2}, "Au 5d": {"electrons_per_atom": 9.5, "centre_eV": -5.22, "lower_mark_eV": -5.8, "upper_mark_eV": -3.9}, "Ga 4s": {"electrons_per_atom": 1.2, "centre_eV": -6.69, "lower_mark_eV": -8.2, "upper_mark_eV": -2.9}, "Ga 4p": {"electrons_per_atom": 2.5, "centre_eV": -2.68, "lower_mark_eV": -5.7, "upper_mark_eV": -0.7}}, "states_at_the_fermi_level_per_eV_per_atom": 0.93, "mean_states_per_eV_per_atom_in_ranges_from_the_fermi_level": {"−1.5 to 0 eV": 0.77, "−0.3 to 0 eV": 0.96, "0 to 0.3 eV": 0.86, "0 to 1.5 eV": 0.55}, "shares_at_the_fermi_level_percent": {"Zr 4d": 75, "Ga 4p": 9, "Au 5d": 6, "the rest": 10}, "states_at_the_fermi_level_per_eV_per_atom_of_its_element": {"Zr 4d": 1.39, "Au 5d": 0.21, "Ga 4s": 0.015, "Ga 4p": 0.34}}, "structure": {"cell": {"a": 4.322, "c": 4.092}, "sites": [["Zr", "2e", 0, 0.5, 0.5], ["Au", "1a", 0, 0, 0], ["Ga", "1c", 0.5, 0.5, 0]], "relaxed_in": "r²SCAN", "starting_structure": "a calculated one from the Alexandria database"}, "ground_state": {"method": "r²SCAN", "program": "our DFT code", "energy_above_hull_meV_per_atom": 122, "magnetic_order": "ferromagnetic", "kind_of_order_is_decided_in_this_method": false}, "notes_on_the_results": {"notes": ["Within 1.5 eV of the Fermi level the density of states, per eV and atom and averaged over about 0.1 eV, is highest (0.99) at −0.30 eV. It stays above half of that from −2.23 to +0.62 eV, which reaches beyond those 1.5 eV. Within 1.5 eV of the Fermi level it is lowest (0.37) at +1.35 eV.", "The remaining notes are on the crystal's structure and ground state.", "The magnetic order is undecided, since the lowest states are too close to rank with confidence. DFT often gives a metal weak moments that the real one lacks, so this one's may not be real.", "The moments vanish in a run with spin–orbit coupling, so the magnetic order that is given may exist only without it."]}, "run_times": {"this_property": ["Our DFT code, r²SCAN single point with density of states (4 atoms, 576 k-points, 3,600-point k-mesh for the density of states, spin-polarised): 62 s on 4 vCPUs (Intel Xeon).", "Our DFT code, r²SCAN single point with density of states (4 atoms, 13×13×13 k-mesh, 3,600-point k-mesh for the density of states, spin-polarised): 29 s on 16 vCPUs (Intel Xeon).", "Together these used 12 vCPU-minutes."]}}